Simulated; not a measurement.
{"formula": "YZnGa", "space_group": "P6_3/mmc", "property": "phonon-limited electrical resistivity", "method": {"name": "An attempt at harmonic phonons and their coupling to the electrons by linear response in r²SCAN, without spin–orbit coupling", "program": "dft", "known_error": "In our tests, several metals that have been made had an imaginary phonon in PBEsol, and of the 48 that didn't, three had one in r²SCAN."}, "notes": ["The remaining notes are on the crystal's structure and ground state.", "A real form can lie above another if it is made at high pressure or temperature. DFT can also misrank two forms, as r²SCAN puts rutile above anatase, and hcp Co above bcc."], "caution": "The crystal's structure or ground state is in some doubt; see the notes after the results.", "values": {"resistivity_300K_microohm_cm": null}, "structure": {"cell": {"a": 4.344, "c": 7.376}, "sites": [["Y", "2a", 0, 0, 0], ["Zn", "2c", "1/3", "2/3", 0.25], ["Ga", "2d", "1/3", "2/3", 0.75]], "relaxed_in": "r²SCAN", "starting_structure": "a calculated one from the Materials Project"}, "ground_state": {"method": "r²SCAN", "program": "dft", "energy_above_hull_meV_per_atom": 24, "magnetic_order": "none"}, "notes_on_the_results": {"notes": ["No value is given. In r²SCAN it has an imaginary harmonic phonon, of 11.9i meV at Γ. The crystal may distort, or be held by its atoms' own motion, or the functional may be wrong. In that phonon, Zn has 52% of the atoms' mean square displacement and Ga 48%. That displacement is 100% along c. Of the mean square motion between Zn and its nearest neighbours (Ga), nearly all is across the bonds.", "The remaining notes are on the crystal's structure and ground state.", "The crystal lies 24 meV per atom above another structure of this formula, one built by analogy with a form of ErZnGa, in space group P6_3mc."]}, "run_times": {"this_property": ["r²SCAN single point, 2 runs (6 atoms): 5 s (81 k-points) and 12 s (1,008 k-points) on 4 vCPUs (AMD EPYC).", "r²SCAN relaxation (6 atoms, 405 k-points, 4 steps): 12 s on 4 vCPUs (AMD EPYC).", "r²SCAN DFPT electron–phonon coupling with its ground state, Boltzmann resistivity and Eliashberg equations, stopped early after an imaginary phonon (6 atoms, 486 k-points, 18-point q-mesh): 76 s on 60 vCPUs (Intel Xeon).", "Together these used 78 vCPU-minutes."]}}